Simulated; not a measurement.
{"formula": "GaN", "space_group": "P6_3mc", "property": "point defect", "of": {"defect": "Sb on Ga's site"}, "method": {"name": "HSE06 supercell at one k-point, with the atoms relaxed from where r²SCAN left them after a search in PBEsol, and corrected for its size, with r²SCAN's changes of energy in a larger supercell of 140 atoms", "program": "VASP 6.6.1, with our DFT code for the band gap and the permittivities, and pydefect 0.10.1 for the correction", "known_error": "This sort of defect wasn't checked systematically, but donors' levels deeper than 0.1 eV were 0.3 eV from measured ones on average, and anion vacancies' 0.5 eV; those tests had no larger supercell and no relaxation in the hybrid. This method failed a later check on impurities of many sorts, though it would have passed without the cases in Ge. It missed 11 of 52 measured levels, and we allowed at most a fifth. With each missed one put at a band edge, it was off by 17% of the gap on average, and a guess of mid-gap by 24%. That leaves out 54 more, which it hadn't settled or hadn't been run for. Of the 33 in hosts other than Ge it missed 2, and was off by 9%, against that guess's 24%."}, "notes": ["Charges from +2 to 0 were calculated, in a supercell of 72 atoms whose images lie 9.5 Å apart. There, at one mean-value k-point, away from Γ, VASP relaxed eleven defect structures with PBEsol, and then, with r²SCAN, the best at each charge that the defect held. A relaxation stops, often at its first step in the second functional, once it is predicted to gain under 4 meV more in the first or 8 meV in the second, and that gain is counted. One that runs out of steps may have up to 50 meV left. The size correction (after Kumagai and Oba) uses a static permittivity of 9.6 to 10.6 by axis.", "Only the nearest neighbours are listed, so longer bonds may be left out.", "The remaining notes are on the crystal's structure and ground state.", "The gap in r²SCAN is typically 20 to 30% too narrow, by our tests."], "caution": "Some of these results are doubtful; see the notes after them.", "structure": {"cell": {"a": 3.183, "c": 5.183}, "sites": [["Ga", "2b", "1/3", "2/3", 0], ["N", "2b", "1/3", "2/3", 0.3768]], "relaxed_in": "r²SCAN", "starting_structure": "a calculated one from the Materials Project"}, "values": {"host_band_gap_eV": 3.2, "stable_charges": [2, 1, 0], "further_charges_may_be_stable": true, "transition_levels": [{"charges": "+2/+1", "above_valence_band_eV": 2.69, "below_conduction_band_eV": 0.51}, {"charges": "+1/0", "above_valence_band_eV": 2.8, "below_conduction_band_eV": 0.39}], "capture_of_a_carrier": {"charge_before": 1, "captures": "hole", "zero_phonon_line_eV": 2.69, "relaxation_energy_eV": 0.75, "mean_phonon_energy_meV": 77, "huang_rhys_factor": 9.8, "classical_barrier_to_nonradiative_capture_eV": 1.24, "emission_peak_if_radiative_eV": 1.93, "emission_width_at_300_K_eV": 0.6}}, "ground_state": {"method": "r²SCAN", "program": "our DFT code", "energy_above_hull_meV_per_atom": 0, "magnetic_order": "none"}, "notes_on_the_results": {"notes": ["VASP then relaxed the perfect cell and three of the defect's structures in HSE06, on the same lattice. The perfect cell's atoms hardly moved. The valence-band top is the perfect cell's highest level, moved by r²SCAN's step from its k-point to the true top, and the gap of 3.2 eV is HSE06's by our DFT code.", "With r²SCAN, VASP also relaxed the states that are stable or nearly so in a larger supercell, of 140 atoms whose images lie 12.2 Å apart, and corrected them likewise. That changed their energies by −0.10 eV at +2, −0.03 eV at +1 and +0.03 eV at 0. HSE06 wasn't run in that cell, and its energies at those charges are given the same changes.", "As the Fermi level rises through the gap, the defect's charge goes from +2 to +1, then 0. (+2/+1) lies 2.69 eV above the valence-band top and 0.51 eV below the conduction-band bottom. (+1/0) lies 2.80 eV above the valence-band top and 0.39 eV below the conduction-band bottom. No negative state was found to be stable in the gap.", "Counting from the valence-band top, the study from r²SCAN's energies, in the same gap, has (+2/+1) at 2.46 eV; (+1/0) at 2.79 eV.", "At a charge of +2, it has 4 N at 1.98 Å, where Ga had 4 N at 1.95 Å. At a charge of +1, with one unpaired electron and 85% of the atoms' spin on four N and one Sb, it has 4 N at 2.06 to 2.11 Å, where Ga had 4 N at 1.95 Å. At a charge of 0, it has 3 N at 2.07 Å, where Ga had 4 N at 1.95 Å (of which 1 N is now 2.66 Å away), and one N atom has moved 0.8 Å away from the defect's site.", "The defect's own relaxation in HSE06 gained 0.01 eV at +2, 0.01 eV at +1 and 0.02 eV at 0.", "At a charge of +1 the defect can capture a hole from the valence-band top, which frees 2.69 eV. The atoms then move, by 1.1 amu^½ Å in mass-weighted distance, and give 0.75 eV to phonons, so the emission peaks at 1.93 eV. Of that relaxation, 0.19 eV is the correction for the cell's size, mostly for the ions' polarisation beyond it. The motion and its forces are only those within the cell. By the forces that set off that motion, the phonons' mean energy is 77 meV, and so the Huang–Rhys factor is 9.8. That makes the band 0.57 eV wide at half its height in the cold, and 0.60 eV at 300 K. The two states' parabolas cross 1.2 eV up, which is the classical barrier to capture without light. Any error in HSE06's gap passes into these energies. Stiff modes rule the phonons' mean energy, so the Huang–Rhys factor is a lower bound. In our one test, HSE06 put the emission of C in GaN 0.6 eV too low.", "No run was made at a negative charge, since the search stops where PBEsol shows no level of the defect's own for more electrons, so such a state isn't ruled out.", "The charge +1 is stable by only 0.05 eV, which is within this method's error, so it may not be stable at all. HSE06 often makes so wide a gap too narrow, by a few tenths of an eV or, in the widest, by over 2 eV, so levels may lie further from one edge or both than is given, and one just inside the true gap may be missed.", "The functionals r²SCAN and HSE06 agree that this defect can turn positive (a donor level), and that it is stable at a charge of +2, +1 and 0. A level counts here however deep it is, and needn't dope the crystal. Further charges may be stable in each. Of the levels that can be compared, (+2/+1) differs most: r²SCAN and HSE06 put it 77% and 84% of the way up their gaps, and differ by 7% of the gap. These results aren't independent: the hybrid starts from r²SCAN's structures and spins and tries no other charge, and r²SCAN takes HSE06's band edges. The defect wasn't calculated in DD-RSH-CAM.", "Across a series of dopants on Ga's site in this crystal, r²SCAN, HSE06 and DD-RSH-CAM mostly agree on the trend of the levels that all three give as values. Among 13 dopants, 24 pairs of those levels have the same charges and lie at least 5% of the gap apart in some functional, and all three put 23 of these pairs in the same order. That leaves out any level that one of them doesn't settle, on which they may agree less. On whether a dopant can turn positive, negative, both or neither anywhere in the gap, they agree for 11 of the 13 whose stable charges all three give."]}, "run_times": {"this_property": ["Our DFT code, r²SCAN single point (4 atoms, 245 k-points): 5 s on 4 vCPUs (AMD EPYC).", "Our DFT code, HSE06 single point (4 atoms, 245 k-points): 9 s on 16 vCPUs (AMD EPYC).", "Our DFT code, r²SCAN single point with band energies (4 atoms, 486 k-points, bands at 4 k-points): 3 s on 4 vCPUs (AMD EPYC).", "Our DFT code, r²SCAN DFPT Γ-point phonons, permittivity and Born charges with their ground state (4 atoms, 486 k-points, further k-points of its own for the field's response): 17 s on 4 vCPUs (AMD EPYC).", "pydefect, finite-size charge corrections, 14 runs: 2 to 3 s each on 4 vCPUs (AMD EPYC), summing to 32 s.", "Its runs, timed or not, include those on the perfect crystal, and the semilocal search for the defect's structures."]}}